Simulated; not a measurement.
{"formula": "Zr2NbIr9", "space_group": "P4/mmm", "property": "Mössbauer parameters", "of": {"nucleus": "193Ir"}, "method": {"name": "r²SCAN", "program": "dft", "known_error": "These runs use's own PAW data, which differ from the ground state's."}, "notes": ["Spin–orbit coupling is left out, which can move the gradients at and beside Ir. In our tests it moved some heavy elements' by next to nothing, and Bi's in Bi₂Se₃ by over half."], "values": {"sites": {"Ir1": {"isomer_shift_mm_per_s": 0.61, "quadrupole_splitting_mm_per_s": -0.29, "Vzz_1e21_V_per_m2": -1.86, "asymmetry": 0, "Vzz_axis": "along c"}, "Ir2": {"isomer_shift_mm_per_s": 0.64, "quadrupole_splitting_mm_per_s": -0.72, "Vzz_1e21_V_per_m2": -4.67, "asymmetry": 0.06, "Vzz_axis": "at right angles to c"}, "Ir3": {"isomer_shift_mm_per_s": 0.6, "quadrupole_splitting_mm_per_s": -0.82, "Vzz_1e21_V_per_m2": -5.29, "asymmetry": 0, "Vzz_axis": "along c"}, "Ir4": {"isomer_shift_mm_per_s": 0.6, "quadrupole_splitting_mm_per_s": -0.51, "Vzz_1e21_V_per_m2": -3.3, "asymmetry": 0.06, "Vzz_axis": "at right angles to c"}}, "mean_isomer_shift_mm_per_s": 0.61}, "structure": {"cell": {"a": 3.935, "c": 11.817}, "sites": [["Zr", "2g", 0, 0, 0.3334], ["Nb", "1a", 0, 0, 0], ["Ir", "1c", 0.5, 0.5, 0], ["Ir", "2e", 0, 0.5, 0.5], ["Ir", "2h", 0.5, 0.5, 0.3313], ["Ir", "4i", 0, 0.5, 0.1612]], "relaxed_in": "r²SCAN", "starting_structure": "a calculated one from the Alexandria database"}, "ground_state": {"method": "r²SCAN", "program": "dft", "energy_above_hull_meV_per_atom": 0, "magnetic_order": "none"}, "notes_on_the_results": {"notes": ["The parameters are for atoms at rest. Velocities are for the γ ray of 73 keV. The splitting has the sign of eQVzz, for the ground level's tabulated quadrupole moment Q of +751 mb (Stone, IAEA, INDC(NDS)-0833, 2021). A site's number counts its element's sites in the structure's order.", "By Löwdin's projections in the DFT code, Ir2's d orbitals hold 7.92 electrons, and dxy + dx²−y² − (dxz + dyz)/2 − dz² is +0.07, with z along the axis of Vzz; Ir3's d orbitals hold 7.93 electrons, and dxy + dx²−y² − (dxz + dyz)/2 − dz² is +0.09, with z along the axis of Vzz; Ir4's d orbitals hold 7.90 electrons, and dxy + dx²−y² − (dxz + dyz)/2 − dz² is +0.06, with z along the axis of Vzz. These counts move charge from anions to cations, so they compare only between sites with like neighbours, and to about 0.03 electron. A positive imbalance makes Vzz more positive, but uneven p orbitals, which aren't counted, often outweigh it.", "The isomer shift is against Ir metal, from the density at the nucleus by a straight line that is fitted to the measured shifts of 7 sites. So few sites make the known error itself unsure, and five of them are complex ions, which we calculated in salts of our own choice."]}, "run_times": {"this_property": ["r²SCAN single point with electric field gradients (12 atoms, 1,014 k-points): 58 s on 4 vCPUs (Intel Xeon).", "r²SCAN single point with electric field gradients on a coarser k-mesh as a check (12 atoms, 486 k-points): 71 s on 4 vCPUs (Intel Xeon).", "r²SCAN single point (12 atoms, 486 k-points): 37 s on 4 vCPUs (AMD EPYC).", "Together these used 11 vCPU-minutes."]}}